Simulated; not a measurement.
{"formula": "CoNi2Pt8", "space_group": "C2/m", "property": "relaxed structure and formation energy", "method": {"name": "r²SCAN", "program": "our DFT code", "known_error": "On magnetic metals in our tests, it missed measured formation enthalpies by 0.08 eV per atom and volumes by 2% on average. Its competing phases and elements may have used any of our builds. Put on one zero, their energies agreed within 0.13 meV per atom in nine of ten, but about one magnetic run in fifty ended in another state."}, "notes": ["A learned potential took the relaxation's first steps, and DFT finished it. No distortion of lower symmetry was looked for, except any that an order of spins or orbitals brings, so the crystal may be unstable against one.", "The values with spin–orbit coupling rest on a further run, with no atom moved and the spins started along c. All the others leave it out. In our tests on six compounds, our DFT code and VASP differed by 0.01 eV per atom on average in the coupling's effect on the formation energy.", "The hull is built from a list of measured and predicted phases of these elements, in the same method. Most of those were relaxed by a learned potential and then loosely by DFT, which in a few left the potential's cell as it was.", "In our tests the cohesive energies of 22 transition metals missed by 0.4 eV per atom on average, and a compound carries its elements' errors in proportion.", "The states at the Fermi level are averaged over about 0.1 eV.", "A label such as Pt1 counts that element's sites, in the structure's order.", "The formation energy is relative to ferromagnetic fcc Co (lower in r²SCAN than its usual form), ferromagnetic fcc Ni and fcc Pt.", "Our list of phases has no other structure of this formula, so none was compared.", "r²SCAN puts the magnetic metals Cr, Fe and Co too low in energy beside many of their compounds, so one that has been made can seem unstable, most of all where that element is among its competing phases. In our tests, the formation energies of CoSb, Co₂P, Zr₂Co, HfCo₂, FeGe, FeSi and Cr₃Si lay about 0.1 to 0.2 eV per atom above measured ones, but those of Pt's alloys with Cr or Fe (CrPt₃, FePt, FePt₃ and Fe₃Pt) lay about as far below.", "r²SCAN can give a metal moments that are too large, or that the real one lacks, and can choose the wrong order."], "values": {"formation_energy_eV_per_atom": -0.093, "energy_above_hull_meV_per_atom": 26, "cohesive_energy_eV_per_atom": 5.5, "band_gap_eV": 0.0, "states_at_fermi_level_per_eV_per_atom": 0.92, "unenhanced_sommerfeld_coefficient_mJ_per_K2_per_mol_of_atoms": 2.17, "density_g_per_cm3": 18.35, "volume_Å3_per_atom": 14.29, "magnetic_order": "ferromagnetic", "kind_of_order_is_decided_in_this_method": true, "net_moment_μB_per_formula_unit": 6.72, "formation_energy_with_spin_orbit_eV_per_atom": -0.082, "band_gap_with_spin_orbit_eV": 0.0, "states_at_fermi_level_with_spin_orbit_per_eV_per_atom": 0.97, "dimensions_of_bonding": 3, "is_polar": false, "nearest_neighbours_Å": {"Ni–Pt": 2.63, "Co–Pt": 2.68}, "neighbours": {"Co": "12 Pt at 2.68 to 2.76 Å [cuboctahedron]", "Ni": "10 Pt at 2.63 to 2.78 Å and 2 Ni at 2.75 Å [cuboctahedron]", "Pt1": "3 Ni at 2.65 Å, 8 Pt at 2.68 to 2.91 Å and 1 Co at 2.72 Å [cuboctahedron]", "Pt2": "3 Ni (1 at 2.67 and 2 at 2.78 Å), 1 Co at 2.68 Å and 8 Pt at 2.70 to 2.76 Å [cuboctahedron]", "Pt3": "3 Ni (1 at 2.63 and 2 at 2.69 Å), 7 Pt at 2.68 to 2.76 Å and 2 Co at 2.76 Å [cuboctahedron]", "Pt4": "1 Ni at 2.70 Å, 9 Pt at 2.71 to 2.79 Å and 2 Co at 2.74 Å [cuboctahedron]"}, "shortest_distances_of_other_pairs_Å": {"Co–Ni": 3.83, "Co–Co": 3.87}, "lowest_mixture_of_other_formulas": [{"formula": "NiPt2", "space_group": "I4/mmm", "share_of_atoms": 0.545, "formation_energy_eV_per_atom": -0.125, "structure_is_from": "Alexandria"}, {"formula": "Co2Pt7", "space_group": "Fmmm", "share_of_atoms": 0.364, "formation_energy_eV_per_atom": -0.123, "structure_is_by_analogy": true}, {"formula": "CoPt8", "space_group": "I4/mmm", "share_of_atoms": 0.091, "formation_energy_eV_per_atom": -0.078, "structure_is_from": "OQMD"}], "energy_above_that_mixture_meV_per_atom": 26}, "structure": {"cell": {"a": 13.816, "b": 3.875, "c": 6.113, "beta": 106.2}, "sites": [["Co", "2a", 0, 0, 0], ["Ni", "4i", 0.2745, 0, 0.3647], ["Pt", "4i", 0.0977, 0, 0.4533], ["Pt", "4i", 0.1811, 0, 0.919], ["Pt", "4i", 0.3602, 0, 0.8076], ["Pt", "4i", 0.4539, 0, 0.2705]], "relaxed_in": "r²SCAN", "before_relaxation": {"source": "a calculated one from the Alexandria database", "space_group": "C2/m", "cell": {"a": 13.937, "b": 3.893, "c": 6.153, "beta": 105.91}, "sites": [["Co", "2a", 0, 0, 0], ["Ni", "4i", 0.274, 0, 0.3663], ["Pt", "4i", 0.0965, 0, 0.4514], ["Pt", "4i", 0.1811, 0, 0.9142], ["Pt", "4i", 0.3616, 0, 0.8114], ["Pt", "4i", 0.4537, 0, 0.2696]]}}, "run_times": {"relaxation_and_ground_state": ["The learned potential PET-OMat, first guess at the structure, which DFT may not use (11 atoms): 9 s on 4 vCPUs (Intel Xeon).", "Our DFT code, r²SCAN single point, 2 runs (11 atoms): 13 s (336 k-points, light settings) and 16 s (72 k-points, spin-polarised) on 4 vCPUs (AMD EPYC).", "Our DFT code, r²SCAN single point, 21 runs (spin-polarised): from 15 s (11 atoms, 360 k-points, light settings) to 6.1 min (44 atoms, 168 k-points) on 16 vCPUs, summing to 22 min.", "Our DFT code, r²SCAN relaxation, 3 runs (spin-polarised, 5 steps): from 33 s (11 atoms, 240 k-points) to 3.4 min (44 atoms, 80 k-points) on 16 vCPUs (AMD EPYC), summing to 5.0 min.", "Our DFT code, r²SCAN single point with band energies (11 atoms, 600 k-points, bands at 404 k-points, spin-polarised): 93 s on 16 vCPUs (AMD EPYC).", "Our DFT code, r²SCAN single point with density of states (11 atoms, 135 k-points, 1,080-point k-mesh for the density of states, spin-polarised): 21 s on 16 vCPUs (AMD EPYC).", "Our DFT code, r²SCAN+SOC single point with density of states (11 atoms, 135 k-points, 1,080-point k-mesh for the density of states): 1.7 min on 16 vCPUs (AMD EPYC).", "Together these used 8.1 vCPU-hours."]}}